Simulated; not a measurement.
{"formula": "Sr3MgRh2O9", "space_group": "P-3m1", "property": "electric field gradients and quadrupole couplings", "method": {"name": "r²SCAN", "program": "dft", "known_error": "In our tests on 74 crystals, none a known magnet or with a U, 83 quadrupole couplings lay typically 10% from the measured ones, but small ones can be far off, and in four salts with nearly degenerate d orbitals Fe's Mössbauer splittings were mostly 1.6 to 3 times too large."}, "notes": ["The gradients are for atoms at rest. Vzz is the tensor's principal value of largest size. A coupling is the size of eQVzz/h, for the isotope's tabulated quadrupole moment Q (Stone, IAEA, INDC(NDS)-0833, 2021). A site's number counts its element's sites in the structure's order.", "The gradients are those of the magnetic state, whose order, uneven filling of the orbitals or slight distortion can give a site a gradient or an asymmetry that the structure's symmetry forbids. Where it makes a site's atoms differ, the largest is given. An NQR line leaves out the hyperfine field of that order, which would split it.", "The remaining notes are on the crystal's structure and ground state.", "Without a U, r²SCAN can turn an insulating oxide or halide with moments into a metal.", "r²SCAN can give a metal moments that are too large, or that the real one lacks, and can choose the wrong order."], "caution": "Some of these results are doubtful; see the notes after them.", "structure": {"cell": {"a": 5.553, "c": 6.814}, "sites": [["Sr", "1a", 0, 0, 0], ["Sr", "2d", "1/3", "2/3", 0.3388], ["Mg", "1b", 0, 0, 0.5], ["Rh", "2d", "1/3", "2/3", 0.831], ["O", "3e", 0.5, 0, 0], ["O", "6i", 0.1709, 0.8291, 0.6723]], "relaxed_in": "r²SCAN", "starting_structure": "a calculated one from the Alexandria database"}, "values": {"sites": {"Sr1": {"Vzz_1e21_V_per_m2": -1.7, "asymmetry": 0.0, "isotope": "87Sr", "quadrupole_coupling_size_MHz": 12.6, "highest_NQR_line_MHz": 2.1}, "Sr2": {"Vzz_1e21_V_per_m2": 1.04, "asymmetry": 0.0, "isotope": "87Sr", "quadrupole_coupling_size_MHz": 7.67, "highest_NQR_line_MHz": 1.28}, "Mg": {"Vzz_1e21_V_per_m2": -0.02}, "Rh": {"Vzz_1e21_V_per_m2": -0.98, "asymmetry": 0.0}, "O1": {"Vzz_1e21_V_per_m2": 10.9, "asymmetry": 0.01, "isotope": "17O", "quadrupole_coupling_size_MHz": 6.77, "highest_NQR_line_MHz": 2.03}, "O2": {"Vzz_1e21_V_per_m2": 10.2, "asymmetry": 0.0, "isotope": "17O", "quadrupole_coupling_size_MHz": 6.28, "highest_NQR_line_MHz": 1.89}}}, "ground_state": {"method": "r²SCAN", "program": "dft", "energy_above_hull_meV_per_atom": 0, "magnetic_order": "antiferromagnetic"}, "notes_on_the_results": {"notes": ["At Sr1, Sr2, Rh, O1 and O2, a coarser mesh of k-points may change the gradient by up to a quarter, or by 0.04 × 10²¹ V/m² where it is small.", "At Mg the asymmetry comes out as 0.00, with Vzz along c, and 25Mg's coupling and highest NQR line as 0.074 and 0.022 MHz. Only Vzz is given as a value, and it shows only that the gradient is near zero, since in a metal so small a one may be mostly the k-mesh's noise.", "The remaining notes are on the crystal's structure and ground state.", "The Rh ions lie on a symmetry axis and, by a rough count from the net moment, may have their d level partly filled. Uniform strains that split it led to no clearly lower state, but no run started from a Jahn–Teller distortion that alternates from ion to ion. So r²SCAN could have missed a gap that needs such a distortion, or an order of the orbitals or charges.", "The ground state leaves out spin–orbit coupling, which is strong on Rh, and can change or remove the moments, and with them the order and any gap."]}, "run_times": {"this_property": ["r²SCAN single point with electric field gradients, 2 runs (30 atoms, spin-polarised): 20 s (144 k-points) and 27 s (400 k-points) on 16 vCPUs (AMD EPYC)."]}}